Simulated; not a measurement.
{"formula": "SrIn4", "space_group": "C2/m", "property": "surface energy and work function", "of": {"face": "(0 0 1)", "termination": "In, with In at 0.44 Å and Sr at 1.16 Å beneath it as cut"}, "method": {"name": "r²SCAN on a slab", "program": "dft", "known_error": "In our r²SCAN tests, work functions were 0.2 eV too low on average and up to 0.7 (37 faces of 16 crystals), and five elements' mean surface energies within 21% of measurement; compounds' are untested."}, "notes": ["The surface stress is rough: in our test on one face of a metal, it went from 0.8 to 1.9 N/m with the mesh and the thickness.", "The cut breaks 18.9 Sr–In (3.50 to 3.72 Å) and 9.5 In–In (2.88 to 3.07 Å) bonds per nm², for the two new faces together.", "The slab is bare and stoichiometric. A learned potential (PET-OMat) chose its cut and starting positions, from which r²SCAN relaxed it. A reconstruction may have been missed, and no other thickness was tried."], "values": {"surface_energy_J_per_m2": 0.67, "work_function_eV": 4.08, "tensile_surface_stress_averaged_over_directions_N_per_m": 1.5, "outer_atoms_move_out_from_slab_middle_A": {"In": 0.05}}, "structure": {"cell": {"a": 12.348, "b": 5.134, "c": 9.956, "beta": 115.39}, "sites": [["Sr", "4i", 0.1597, 0, 0.2143], ["In", "4i", 0.1479, 0, 0.562], ["In", "4i", 0.1648, 0, 0.8656], ["In", "4i", 0.4273, 0, 0.5918], ["In", "4i", 0.4306, 0, 0.0852]], "relaxed_in": "r²SCAN", "starting_structure": "a calculated one from the Materials Project", "slab": {"atoms": 20, "thickness_A": 18.0, "surface_cell": {"a": 5.13, "b": 6.69, "gamma": 112.6}}}, "ground_state": {"method": "r²SCAN", "program": "dft", "energy_above_hull_meV_per_atom": 0, "magnetic_order": "none"}, "notes_on_the_results": {"notes": ["Another cut of this face gives 0.62 J/m², as the mean of its two sides."]}, "run_times": {"this_property": ["The learned potential PET-OMat, first guess at the structure, which DFT may not use (10 atoms): 9 s on 4 vCPUs (AMD EPYC).", "The learned potential PET-OMat, screening and relaxations of candidate slabs, 4 runs (at most 112 atoms): from 48 s (1 face) to 4.0 min (14 faces) on 16 vCPUs, summing to 7.1 min.", "r²SCAN relaxation in a fixed cell, 4 runs (cell with vacuum): from 53 s (20 atoms, 64 k-points, 9 steps) to 61 s (20 atoms, 64 k-points, 7 steps) on 16 vCPUs (AMD EPYC), summing to 3.8 min.", "r²SCAN single point, 7 runs: from 26 s (20 atoms, 121 k-points, cell with vacuum) to 79 s (50 atoms, 30 k-points, cell with vacuum) on 16 vCPUs, summing to 5.7 min.", "Together these used 4.4 vCPU-hours.", "These runs were for 4 cuts of its faces together."]}}